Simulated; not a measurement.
{"formula": "Hf5Pd9P7", "space_group": "Amm2", "property": "optical response and colour of a metal", "method": {"name": "r²SCAN", "program": "dft", "known_error": "In our tests on 21 metals, its reflectance near 633 nm missed the measured one by 4 percentage points in the median, but by 19 to 28 in copper, TiN and AuAl₂, and in an earlier test by 38 in VN."}, "notes": ["The spectrum is that of independent particles, without local fields or spin–orbit coupling. The free electrons' damping isn't calculated, but taken as 0.1 eV. The transitions between bands are smeared by 0.1 eV, and their lifetimes, which would smooth peaks and dips, are left out.", "A reflectance is a flat surface's at normal incidence, and the colour is that of its mirror reflection in daylight. They and ε are means over polarisations. The film is free-standing and has that mean ε, and the sunlight is AM1.5G. The sphere is far smaller than the wavelength, and a value for a range is a mean over photon energy.", "The lowest plasmon is taken as the first energy at which ε₁ rises through zero with an ε₂ under 2, or under 5 if that zero is sharp. The strongest peak of energy loss can lie far higher. Over 8 eV ε₁ often grazes zero, so the plasmon can be many eV wide, and another zero could have counted. Its energy hasn't been tested against measurement."], "values": {"unscreened_plasma_energy_of_free_electrons_eV": 1.52, "least_unscreened_plasma_energy_over_polarisations_eV": 1.03, "polarisation_of_plasmon_and_onset": "along a", "lowest_plasmon_eV": 19.53, "interband_onset_eV": null, "reflectance_percent": {"450 nm": 43, "550 nm": 47, "633 nm": 50, "650 nm": 50}, "permittivity_at_633_nm": {"ε1": 4.9, "ε2": 20}, "interband_ε2": {"0.5 eV": 30, "0.75 eV": 31, "1 eV": 30, "1.25 eV": 27, "1.5 eV": 23, "2 eV": 20, "3 eV": 14, "5 eV": 9.2}, "colour_CIELAB": {"L*": 74, "a*": 1, "b*": 5, "C*": 5}, "sunlight_absorbed_by_an_opaque_piece_percent": 50, "daylight_through_a_10_nm_film_percent": 27, "width_of_hyperbolic_range_eV": 0.0, "absorption_of_a_small_sphere_in_water_um2_per_um3": {"400 to 700 nm": 14, "700 to 1350 nm": 4.5}, "mean_interband_ε2_from_800_to_2500_nm": 28}, "structure": {"cell": {"a": 3.772, "b": 26.535, "c": 6.517}, "sites": [["Hf", "2a", 0, 0, 0], ["Hf", "4d", 0, 0.0882, 0.3804], ["Hf", "4e", 0.5, 0.2295, 0.7689], ["Pd", "2b", 0.5, 0, 0.3559], ["Pd", "4d", 0, 0.1413, 0.8179], ["Pd", "4d", 0, 0.1963, 0.4382], ["Pd", "4e", 0.5, 0.059, 0.7313], ["Pd", "4e", 0.5, 0.1562, 0.1595], ["P", "2a", 0, 0, 0.6035], ["P", "4d", 0, 0.2155, 0.0566], ["P", "4e", 0.5, 0.0673, 0.0963], ["P", "4e", 0.5, 0.1439, 0.5747]], "relaxed_in": "r²SCAN", "starting_structure": "a measured one from the Crystallography Open Database"}, "ground_state": {"method": "r²SCAN", "program": "dft", "energy_above_hull_meV_per_atom": 7, "magnetic_order": "none"}, "notes_on_the_results": {"notes": ["The free electrons' plasma energy is 1.52 eV (1.8 along a, 1.0 along b and 1.7 along c). The plasmon is given for light polarised along a, where the crystal conducts best. That polarisation's ε₁ first rises through zero at 0.18 eV, but with an ε₂ of 119 that is too damped to count as a plasmon. The lowest zero that is sharp, or has little loss, is the plasmon at 19.53 eV.", "For light polarised along a, the ε₂ of the transitions between bands is already over 1 at 0.3 eV, the lowest energy that is looked at, so no onset is given. A clear window, in which it stays under 1 just above the plasmon, is looked for only where the plasmon lies under 5 eV.", "At 633 nm, depending on the polarisation, it reflects 45% along a, 53% along b and 52% along c, a contrast of 8 points.", "The absorption of a small sphere of it in water has no strong, clear peak between 0.5 and 5 eV, but rises to 44 μm² per μm³ by 5 eV. The sphere's plasmon needs ε₁ near −3.5 and a small ε₂.", "From 7.14 eV to 7.91 eV, ε₁ is negative for one polarisation and positive for another, and that is the widest of several such stretches. But to count as hyperbolic it has to be larger in size than ε₂ in both, and no such range is 0.05 eV wide. Within that stretch it comes nearest at 7.58 eV, where ε is 0.50 + 7.4i along a, −0.47 + 7.2i along b and 0.19 + 6.9i along c."]}, "run_times": {"this_property": ["r²SCAN single point with independent-particle optics (21 atoms, 180 k-points, 169 empty bands): 1.9 h on 16 vCPUs (AMD EPYC)."]}}